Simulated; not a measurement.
{"material": "amorphous Hf₆₀Y₂₇Al₁₃ oxide", "family": "amorphous high-κ oxides", "design": {"base": "Hf", "second": "Al", "second_percent": 13, "third": "Y", "third_percent": 27, "fourth": null, "fourth_percent": 0, "nitrogen": 0}, "nominal_atomic_percent": {"Al": 4.64, "Hf": 21.43, "O": 64.29, "Y": 9.64}, "method": "One cell of this glass, which learned potentials quenched from the melt and DFT then relaxed. One cell's values scatter about the glass's. Springs kept the hot anions from pairing. So fast a quench leaves more disorder than a real glass has, and the composition may really crystallise or unmix. VASP then calculated the cells in r²SCAN+rVV10 at one k-point, without spin. A cell counts as relaxed if no force is over 0.15 eV/Å. A learned potential proposes how the ions follow a strain or a field, and directions in which it slides are pinned. That can leave one cell's modulus a fifth too high. The moduli are Voigt's averages, an upper bound. Neighbours are counted within 1.32 times the cation's usual distance to its three nearest anions, and their means are over the cations. The mean bond length averages each kind of bond's median. The formation energy is from the elements' crystals and molecules, whose runs had their own cutoff and k-meshes, with no correction. The electrons' responses are plain r²SCAN's. The spectrum is of independent electrons on a finer mesh, with the empty bands raised by HSE06's shift. Tauc's line is fitted where α is 30,000 to 200,000 per cm, and no gap is given where it ends well below the cells' lowest transitions. The index is at 633 nm, from ε∞ in a finite field, with that spectrum's dispersion.", "check_against_measurements": {"summary": "Against measurements on dense films and bulk glasses of oxides and oxynitrides, this method's mean error, and its root-mean-square error in a change, were: density 1% low and 5% (45 cases); Young's modulus 18% low and 21% (29 cases); index 1% high and 3% (34 cases); dielectric constant κ 3% low and 37% (76 cases); Tauc gap 13% low and 23% (31 cases, and 1 with no value). Over amorphous materials of all sorts, they were 1% high and 2% for 50 bond lengths, and 1% high and 13% for 53 coordination numbers. No formation energy or thermal conductivity was compared.", "properties": {"density": {"bar": "met", "least_change_taken_as_resolved": "12%"}, "Young's modulus": {"bar": "missed, with an error in a change of 21% (23% among films), against a bar of 11% and 64% for predicting no change", "least_change_taken_as_resolved": "26%"}, "refractive index": {"bar": "missed, with an error in a change of 4.1% among films, against a bar of 3.5% and 19% for predicting no change", "least_change_taken_as_resolved": "7%"}, "dielectric constant κ": {"bar": "missed, with an error in a change of 37% (45% among films), against a bar of 15% and 90% for predicting no change", "least_change_taken_as_resolved": "57%"}, "Tauc gap": {"bar": "missed, with an error in a change of 23%, against a bar of 9% and 39% for predicting no change", "least_change_taken_as_resolved": "26%"}, "mean bond length": {"bar": "missed, with an error in a change of 2.7% among films, against a bar of 2% and 22% for predicting no change", "least_change_taken_as_resolved": "4%"}, "mean coordination number": {"bar": "missed, with an error in a change of 13% (15% among films), against a bar of 10% and 69% for predicting no change", "least_change_taken_as_resolved": "17%"}}}, "atoms_in_the_cell": {"Al": 5, "Hf": 21, "O": 63, "Y": 9}, "density_g_per_cm3": 7.665, "youngs_modulus_gpa": 135.841, "mean_coordination": 6.2, "mean_bond_length_angstrom": 2.142, "formation_energy_ev_per_atom": -3.72, "static_dielectric_constant": 18.088, "refractive_index": 2.012, "tauc_gap_ev": 5.589, "bulk_modulus_gpa": 134.932, "shear_modulus_gpa": 50.983, "electronic_dielectric_constant": 3.939, "hse06_gap_between_levels_at_gamma_ev": 5.336, "failures": [], "structure_from_the_learned_potential": {"cubic_cell_side_angstrom": 10.753, "positions_angstrom": {"Al": [[6.728, 5.798, 8.367], [0.735, 10.282, 1.037], [9.174, 5.443, 6.514], [5.722, 4.899, 2.564], [8.706, 3.53, 8.918]], "Hf": [[0.19, 5.476, 4.3], [4.37, 1.618, 2.684], [8.893, 8.136, 2.508], [4.964, 10.634, 5.809], [3.45, 6.256, 4.738], [6.075, 2.974, 5.648], [6.307, 7.508, 0.426], [6.07, 3.563, 0.151], [1.436, 7.792, 2.259], [4.168, 8.059, 7.451], [1.203, 6.707, 8.119], [2.508, 2.757, 5.601], [8.391, 3.68, 3.443], [4.867, 8.781, 3.123], [7.165, 10.598, 0.949], [1.899, 10.244, 4.597], [10.546, 5.148, 0.5], [9.612, 8.865, 6.287], [10.032, 1.198, 9.878], [3.939, 10.111, 0.189], [3.862, 4.706, 7.811]], "O": [[5.047, 6.439, 8.361], [6.779, 7.612, 2.643], [3.198, 9.693, 6.379], [0.611, 1.294, 0.661], [3.147, 0.201, 9.288], [3.86, 10.63, 3.947], [8.287, 10.175, 2.565], [8.457, 0.03, 10.204], [0.593, 1.486, 8.421], [6.504, 1.68, 0.328], [8.408, 9.095, 7.907], [1.426, 6.424, 0.887], [8.559, 8.205, 4.694], [5.502, 9.529, 7.469], [1.98, 5.806, 3.471], [2.58, 8.207, 8.668], [0.199, 10.079, 9.976], [4.786, 6.251, 3.284], [4.314, 3.692, 9.788], [2.258, 9.358, 1.039], [7.247, 4.091, 1.836], [10.542, 8.825, 1.448], [8.127, 2.762, 5.343], [9.233, 6.469, 1.198], [4.889, 7.499, 5.562], [8.632, 1.84, 8.388], [5.819, 4.198, 7.238], [5.548, 5.622, 0.763], [6.458, 4.552, 4.228], [2.892, 8.268, 3.704], [9.304, 1.955, 3.158], [5.882, 9.637, 10.251], [9.52, 4.097, 7.503], [9.366, 0.072, 5.967], [10.497, 6.161, 9.468], [8.911, 5.299, 4.728], [6.15, 9.641, 4.508], [10.623, 7.293, 3.429], [1.406, 1.035, 5.834], [0.646, 3.603, 5.137], [7.232, 4.333, 9.391], [7.331, 6.978, 9.562], [6.12, 1.875, 3.723], [9.729, 3.365, 10.35], [2.619, 3.138, 7.623], [4.652, 3.583, 1.9], [2.473, 5.452, 9.175], [0.065, 8.372, 7.98], [4.476, 8.154, 1.139], [2.799, 6.404, 6.749], [6.575, 1.013, 6.421], [7.934, 8.646, 0.69], [10.272, 4.383, 2.64], [0.971, 10.729, 2.908], [5.293, 10.457, 1.934], [1.575, 3.772, 0.706], [10.738, 6.263, 6.317], [0.721, 9.075, 5.603], [3.799, 4.417, 5.515], [2.691, 2.331, 3.565], [7.696, 6.244, 6.931], [4.313, 1.83, 5.8], [3.528, 1.238, 0.88]], "Y": [[0.699, 2.372, 2.535], [9.383, 8.207, 9.785], [2.44, 2.258, 9.834], [7.895, 0.523, 4.384], [3.221, 5.209, 0.511], [7.148, 10.711, 8.353], [1.539, 10.129, 8.006], [10.092, 2.1, 6.521], [6.869, 6.788, 4.873]]}}, "structure_relaxed_by_dft": {"cubic_cell_side_angstrom": 10.723, "positions_angstrom": {"Al": [[6.704, 5.77, 8.328], [0.729, 10.269, 1.032], [9.145, 5.426, 6.49], [5.705, 4.888, 2.547], [8.687, 3.526, 8.896]], "Hf": [[0.176, 5.472, 4.265], [4.374, 1.602, 2.665], [8.864, 8.121, 2.506], [4.961, 10.599, 5.784], [3.423, 6.248, 4.724], [6.057, 2.974, 5.635], [6.285, 7.484, 0.391], [6.052, 3.556, 0.143], [1.43, 7.786, 2.237], [4.152, 8.041, 7.433], [1.194, 6.69, 8.105], [2.509, 2.762, 5.579], [8.359, 3.657, 3.437], [4.849, 8.736, 3.102], [7.14, 10.558, 0.948], [1.901, 10.204, 4.588], [10.51, 5.128, 0.505], [9.591, 8.809, 6.282], [10.001, 1.198, 9.849], [3.918, 10.071, 0.169], [3.85, 4.7, 7.8]], "O": [[5.029, 6.436, 8.376], [6.748, 7.583, 2.63], [3.192, 9.656, 6.349], [0.598, 1.305, 0.667], [3.147, 0.209, 9.243], [3.856, 10.6, 3.923], [8.274, 10.159, 2.554], [8.437, 0.009, 10.179], [0.597, 1.498, 8.394], [6.475, 1.666, 0.321], [8.38, 9.049, 7.892], [1.411, 6.423, 0.868], [8.529, 8.192, 4.674], [5.488, 9.504, 7.451], [1.969, 5.792, 3.433], [2.575, 8.187, 8.663], [0.218, 10.069, 9.942], [4.761, 6.231, 3.273], [4.303, 3.688, 9.755], [2.249, 9.347, 1.035], [7.229, 4.075, 1.823], [10.501, 8.81, 1.426], [8.103, 2.763, 5.346], [9.199, 6.454, 1.206], [4.87, 7.47, 5.552], [8.605, 1.839, 8.368], [5.817, 4.217, 7.226], [5.528, 5.601, 0.76], [6.43, 4.53, 4.209], [2.868, 8.248, 3.71], [9.303, 1.94, 3.195], [5.857, 9.576, 10.221], [9.51, 4.094, 7.487], [9.357, 0.057, 5.985], [10.459, 6.135, 9.44], [8.875, 5.282, 4.707], [6.139, 9.59, 4.49], [10.593, 7.29, 3.418], [1.418, 1.032, 5.822], [0.656, 3.606, 5.108], [7.21, 4.318, 9.364], [7.334, 6.934, 9.529], [6.13, 1.856, 3.709], [9.696, 3.354, 10.335], [2.615, 3.136, 7.599], [4.639, 3.565, 1.897], [2.463, 5.438, 9.159], [0.07, 8.356, 7.969], [4.434, 8.101, 1.135], [2.782, 6.391, 6.733], [6.564, 1.009, 6.4], [7.899, 8.616, 0.695], [10.23, 4.371, 2.624], [0.971, 10.687, 2.896], [5.275, 10.409, 1.915], [1.556, 3.775, 0.72], [10.694, 6.266, 6.287], [0.725, 9.033, 5.595], [3.803, 4.412, 5.509], [2.704, 2.325, 3.555], [7.674, 6.24, 6.902], [4.312, 1.826, 5.778], [3.51, 1.227, 0.873]], "Y": [[0.713, 2.376, 2.544], [9.362, 8.186, 9.776], [2.426, 2.263, 9.802], [7.893, 0.502, 4.394], [3.209, 5.212, 0.528], [7.134, 10.679, 8.327], [1.528, 10.117, 7.969], [10.075, 2.095, 6.499], [6.842, 6.777, 4.856]]}}, "run_times": ["melt and quench on the learned potential PET-MAD-S 1.6 (with VASP's single points, to correct its pressure), 6 runs (98 atoms): 4,176 to 7,207 s each on 4 vCPUs (AMD EPYC, Intel Xeon).", "r²SCAN+rVV10 relaxation in VASP, 6 runs (98 atoms): 342 to 1,182 s each on 16 vCPUs (AMD EPYC).", "r²SCAN response to a field in VASP, 4 runs (98 atoms): 1,324 to 2,942 s each on 16 vCPUs (AMD EPYC).", "r²SCAN+rVV10 force constants in VASP, 4 runs (98 atoms): 681 to 911 s each on 16 vCPUs (AMD EPYC).", "r²SCAN+rVV10 elastic constants in VASP, 6 runs (98 atoms): 856 to 1,646 s each on 16 vCPUs (AMD EPYC, Intel Xeon).", "HSE06 levels in VASP, 4 runs (98 atoms): 235 to 375 s each on 16 vCPUs (AMD EPYC).", "r²SCAN optical spectrum in VASP, 4 runs (98 atoms): 577 to 1,163 s each on 16 vCPUs (AMD EPYC, Intel Xeon)."]}